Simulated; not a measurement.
{"formula": "Ti4TaCo", "space_group": "Cmmm", "property": "optical response and colour of a metal", "method": {"name": "r²SCAN", "program": "dft", "known_error": "In our tests on 21 metals, its reflectance near 633 nm missed the measured one by 4 percentage points in the median, but by 19 to 28 in copper, TiN and AuAl₂, and in an earlier test by 38 in VN."}, "notes": ["The spectrum is that of independent particles, without local fields or spin–orbit coupling. The free electrons' damping isn't calculated, but taken as 0.1 eV. The transitions between bands are smeared by 0.1 eV, and their lifetimes, which would smooth peaks and dips, are left out.", "A reflectance is a flat surface's at normal incidence, and the colour is that of its mirror reflection in daylight. They and ε are means over polarisations. The film is free-standing and has that mean ε, and the sunlight is AM1.5G. The sphere is far smaller than the wavelength, and a value for a range is a mean over photon energy. The dip is the lowest clear local minimum from 390 to 750 nm, and its place is only rough.", "These are the figures of the magnetic order that is given, and can change much with that order. The plasma energy and colour can be far off if the moments are false.", "The lowest plasmon is taken as the first energy at which ε₁ rises through zero with an ε₂ under 2, or under 5 if that zero is sharp. The strongest peak of energy loss can lie far higher. Over 8 eV ε₁ often grazes zero, so the plasmon can be many eV wide, and another zero could have counted. Its energy hasn't been tested against measurement.", "The remaining notes are on the crystal's structure and ground state.", "r²SCAN puts the magnetic metals Cr, Fe and Co too low in energy beside many of their compounds, so one that has been made can seem unstable, most of all where that element is among its competing phases.", "r²SCAN can give a metal moments that are too large, or that the real one lacks, and can choose the wrong order."], "values": {"unscreened_plasma_energy_of_free_electrons_eV": 3.4, "least_unscreened_plasma_energy_over_polarisations_eV": 2.96, "polarisation_of_plasmon_and_onset": "along c", "lowest_plasmon_eV": 18.08, "interband_onset_eV": null, "reflectance_percent": {"450 nm": 54, "550 nm": 55, "633 nm": 55, "650 nm": 55}, "permittivity_at_633_nm": {"ε1": 2.8, "ε2": 24}, "dip_in_reflectance": {"wavelength_nm": 400, "reflectance_percent": 51}, "interband_ε2": {"0.5 eV": 83, "0.75 eV": 51, "1 eV": 35, "1.25 eV": 27, "1.5 eV": 26, "2 eV": 24, "3 eV": 17, "5 eV": 9.1}, "colour_CIELAB": {"L*": 79, "a*": -1, "b*": 1, "C*": 2}, "sunlight_absorbed_by_an_opaque_piece_percent": 41, "daylight_through_a_10_nm_film_percent": 19, "width_of_hyperbolic_range_eV": 0.0, "absorption_of_a_small_sphere_in_water_um2_per_um3": {"400 to 700 nm": 12, "700 to 1350 nm": 5.0}, "mean_interband_ε2_from_800_to_2500_nm": 40}, "structure": {"cell": {"a": 4.573, "b": 13.939, "c": 3.027}, "sites": [["Ti", "4i", 0, 0.3566, 0], ["Ti", "4j", 0, 0.1801, 0.5], ["Ta", "2a", 0, 0, 0], ["Co", "2c", 0.5, 0, 0.5]], "relaxed_in": "r²SCAN", "starting_structure": "a calculated one from the Alexandria database"}, "ground_state": {"method": "r²SCAN", "program": "dft", "energy_above_hull_meV_per_atom": 94, "magnetic_order": "ferromagnetic"}, "notes_on_the_results": {"notes": ["The free electrons' plasma energy is 3.40 eV (3.0 along a, 3.1 along b and 4.0 along c). The plasmon is given for light polarised along c, where the crystal conducts best. That polarisation's ε₁ first rises through zero at 1.32 eV, but with an ε₂ of 25 that is too damped to count as a plasmon. The lowest zero that is sharp, or has little loss, is the plasmon at 18.08 eV.", "For light polarised along c, the ε₂ of the transitions between bands is already over 1 at 0.3 eV, the lowest energy that is looked at, so no onset is given. A clear window, in which it stays under 1 just above the plasmon, is looked for only where the plasmon lies under 5 eV.", "At 633 nm, by axis, ε is −0.23 + 23i along a, 7.6 + 24i along b and 0.98 + 25i along c. Depending on the polarisation, it reflects 56% along a, 53% along b and 56% along c, a contrast of 4 points by the unrounded values.", "The absorption of a small sphere of it in water has no strong, clear peak between 0.5 and 5 eV, but rises to 54 μm² per μm³ by 5 eV. The sphere's plasmon needs ε₁ near −3.5 and a small ε₂.", "From 1.10 eV to 1.67 eV, ε₁ is negative for one polarisation and positive for another, and that is the widest of several such stretches. But to count as hyperbolic it has to be larger in size than ε₂ in both, and no such range is 0.05 eV wide. Within that stretch it comes nearest at 1.27 eV, where ε is −3.7 + 31i along a, 3.3 + 26i along b and −1.9 + 25i along c."]}, "run_times": {"this_property": ["r²SCAN single point with independent-particle optics (6 atoms, 972 k-points, 101 bands, k·p interpolation between the k-points, spin-polarised): 2.5 min on 4 vCPUs (AMD EPYC)."]}}